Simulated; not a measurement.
{"formula": "ZnAl2Te2Se2", "space_group": "C2", "property": "refractive index and optical absorption", "method": {"name": "r²SCAN+rVV10 by independent particles, moved to HSE06's gap, without excitons, local fields, phonons or spin–orbit coupling", "program": "dft", "known_error": "In our tests on 54 crystals with direct gaps over 1.2 eV, it missed the refractive index measured below the gap by 3% on average, while Abbe numbers were about a quarter too high, and absorption near the edge was often only half the measured."}, "notes": ["If p, d or f levels of Te form a band edge, spin–orbit coupling mixes them, which can brighten a weak or forbidden transition, though not one that parity forbids, and can shrink the spread between polarisations.", "The onsets share the error of HSE06's gap. In our tests on 150 semiconductors to which it gave 1 to 4 eV, HSE06 missed the measured gap by 0.3 eV on average, and was up to about 1 eV too narrow in ionic ones.", "The remaining notes are on the crystal's structure and ground state.", "The gap in r²SCAN+rVV10 is typically 20 to 30% too narrow, by our tests.", "With spin–orbit coupling a gap in r²SCAN+rVV10 is usually too narrow, so it needn't be nearer the real one than the gap without."], "caution": "Some of these results are doubtful; see the notes after them.", "structure": {"cell": {"a": 8.093, "b": 11.251, "c": 5.802, "beta": 133.95}, "sites": [["Zn", "2a", 0, 0, 0], ["Al", "2a", 0, 0.4973, 0], ["Al", "2b", 0, 0.2659, 0.5], ["Te", "4c", 0.229, 0.6386, 0.4951], ["Se", "4c", 0.2446, 0.3739, -0.0015]], "relaxed_in": "r²SCAN+rVV10", "starting_structure": "a calculated one from the Open Quantum Materials Database"}, "values": {"refractive_index_at_long_wavelengths": 2.57, "electronic_permittivity": 6.58, "refractive_index_at_589_nm": 2.76, "refractive_index_at_589_nm_by_polarisation": {"along b": 2.74, "at 8° from a": 2.75, "nearly perpendicular to the ab plane": 2.78}, "birefringence_at_long_wavelengths": 0.028, "birefringence_at_589_nm": 0.034, "abbe_number": null, "onset_of_direct_absorption_at_1_per_μm_eV": 2.76, "onset_above_band_gap_eV": 0.41, "onset_of_direct_absorption_at_10_per_μm_eV": 3.51, "direct_absorption_at_589_nm_per_μm": 0, "efficiency_of_an_ideal_solar_cell_0.5_μm_thick_by_direct_absorption_percent": 7.9}, "ground_state": {"method": "r²SCAN+rVV10", "program": "dft", "energy_above_hull_meV_per_atom": 21, "magnetic_order": "none"}, "notes_on_the_results": {"notes": ["Every transition is moved up by 0.40 eV, which makes the least direct gap 2.34 eV, as in HSE06. That is also its band gap.", "The transition across r²SCAN+rVV10's least direct gap, at Γ, is weak: its Kane energy 2|p|²/m is 0.59 eV, as a mean over polarisations. The first transition at that point whose mean Kane energy is 1 eV or more lies 0.38 eV higher.", "Direct absorption that is under 1 per μm, but can still matter in a thick piece, begins at the least direct gap of 2.34 eV.", "Some polarisation reaches 1 per μm at 2.74 eV, and at 3.00 eV all of them do, a spread of 0.25 eV. The first polarisation lies along b and the last at 8° from a, 90° apart.", "Up to 9 eV, the mean ε₂, smoothed by 0.1 eV, has a peak of 13 at 5.6 eV.", "The mean index rises by 0.1743 from 656 to 486 nm, for an Abbe number of 10.1, which doesn't count, since the crystal absorbs at or near those wavelengths.", "Sunlight (AM1.5G) offers 8.3 mA/cm² above the band gap of 2.34 eV, of which a film 500 nm thick on a mirror, with no reflection at its front, absorbs 4.2. With only the radiative loss of a perfect absorber with that gap, a film's efficiency would be 7.9%.", "Spin–orbit coupling, which is left out, narrows the least direct gap by 0.14 eV, and may move the onsets by as much."]}, "run_times": {"this_property": ["HSE06 single point with band energies (7 atoms, 48 k-points, bands at 3 k-points): 18 s on 16 vCPUs (AMD EPYC).", "r²SCAN+rVV10 single point with independent-particle optics (7 atoms, 96 k-points, 48-point k-mesh for the optics, 76 bands, k·p interpolation between the k-points): 43 s on 4 vCPUs (AMD EPYC).", "r²SCAN+rVV10 single point with independent-particle optics (7 atoms, 96 k-points, 1 k-point for the optics, 14 empty bands): 38 s on 4 vCPUs (AMD EPYC).", "Together these used 10 vCPU-minutes."]}}